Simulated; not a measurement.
{"formula": "Na2BiInO4", "space_group": "P2/m", "property": "band gap", "method": {"name": "HSE06, without phonons or spin–orbit coupling, but for the values that name the coupling", "program": "dft", "known_error": "In our tests on 56 compounds of Tl, Pb or Bi, HSE06 without spin–orbit coupling missed the measured gap by 0.5 eV on average, and was usually too wide."}, "notes": ["The change that spin–orbit coupling makes to the gap is from HSE06 made self-consistent with it.", "In our tests on 16 gaps under 4 eV, HSE06 with the coupling was 0.2 eV narrower than measured on average, and it can be 1 eV narrower in an ionic crystal.", "Coordinates of k are in the reciprocal axes of the conventional cell."], "structure": {"cell": {"a": 5.903, "b": 3.37, "c": 5.858, "beta": 109.58}, "sites": [["Na", "1a", 0, 0, 0], ["Na", "1e", 0.5, 0.5, 0], ["Bi", "1f", 0, 0.5, 0.5], ["In", "1g", 0.5, 0, 0.5], ["O", "2m", 0.2648, 0, 0.7252], ["O", "2n", 0.2761, 0.5, 0.2834]], "relaxed_in": "r²SCAN", "starting_structure": "a calculated one from the Alexandria database"}, "values": {"band_gap_eV": 2.85, "gap_type": "indirect", "valence_top_at": "zone-boundary point k = (0, 0.5, 0)", "conduction_bottom_at": "zone-boundary point k = (0, 0, 0.5)", "least_direct_gap_eV": 3.26, "least_direct_gap_at": "zone-boundary point k = (0.5, 0, 0)", "band_gap_with_spin_orbit_eV": 2.54, "least_direct_gap_with_spin_orbit_eV": 2.98}, "ground_state": {"method": "r²SCAN", "program": "dft", "energy_above_hull_meV_per_atom": 81, "band_gap_eV": 2.22, "band_gap_with_spin_orbit_eV": 1.93, "magnetic_order": "none"}, "run_times": {"this_property": ["HSE06 single point with band energies, 2 runs (8 atoms): 11 s (45 k-points, bands at 3 k-points) and 17 s (80 k-points, bands at 5 k-points) on 16 vCPUs (Intel Xeon).", "HSE06+SOC single point with band energies (8 atoms, 45 k-points, bands at 3 k-points): 73 s on 16 vCPUs (Intel Xeon).", "Together these used 27 vCPU-minutes."]}}